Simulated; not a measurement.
{"formula": "MgZr4Au5", "space_group": "P4/mmm", "property": "optical response and colour of a metal", "method": {"name": "r²SCAN", "program": "dft", "known_error": "In our tests on 21 metals, its reflectance near 633 nm missed the measured one by 4 percentage points in the median, but by 19 to 28 in copper, TiN and AuAl₂, and in an earlier test by 38 in VN."}, "notes": ["The spectrum is that of independent particles, without local fields or spin–orbit coupling. The free electrons' damping isn't calculated, but taken as 0.1 eV. The transitions between bands are smeared by 0.1 eV, and their lifetimes, which would smooth peaks and dips, are left out.", "A reflectance is a flat surface's at normal incidence, and the colour is that of its mirror reflection in daylight. They and ε are means over polarisations. The film is free-standing and has that mean ε, and the sunlight is AM1.5G. The sphere is far smaller than the wavelength, and a value for a range is a mean over photon energy.", "r²SCAN puts the filled d bands of Au too high, so any transitions from them begin too low, in a true metal by some tenths of an eV. These are the figures of the magnetic order that is given, and can change much with that order. The plasma energy and colour can be far off if the moments are false.", "The lowest plasmon is taken as the first energy at which ε₁ rises through zero with an ε₂ under 2, or under 5 if that zero is sharp. The strongest peak of energy loss can lie far higher. Over 8 eV ε₁ often grazes zero, so the plasmon can be many eV wide, and another zero could have counted. Its energy hasn't been tested against measurement."], "structure": {"cell": {"a": 3.16, "c": 19.319}, "sites": [["Mg", "1a", 0, 0, 0], ["Zr", "2g", 0, 0, 0.1912], ["Zr", "2g", 0, 0, 0.3969], ["Au", "1d", 0.5, 0.5, 0.5], ["Au", "2h", 0.5, 0.5, 0.0905], ["Au", "2h", 0.5, 0.5, 0.2939]], "relaxed_in": "r²SCAN", "starting_structure": "a calculated one from the Alexandria database"}, "values": {"unscreened_plasma_energy_of_free_electrons_eV": 5.81, "least_unscreened_plasma_energy_over_polarisations_eV": 4.94, "polarisation_of_plasmon_and_onset": "across c", "lowest_plasmon_eV": 12.42, "interband_onset_eV": null, "reflectance_percent": {"450 nm": 44, "550 nm": 49, "633 nm": 56, "650 nm": 58}, "permittivity_at_633_nm": {"ε1": -5.3, "ε2": 10}, "interband_ε2": {"0.5 eV": 57, "0.75 eV": 42, "1 eV": 34, "1.25 eV": 19, "1.5 eV": 13, "2 eV": 9.8, "3 eV": 8.0, "5 eV": 8.0}, "plasmonic_quality_−ε1/ε2_at_633_nm": 0.53, "colour_CIELAB": {"L*": 76, "a*": 3, "b*": 7, "C*": 8}, "sunlight_absorbed_by_an_opaque_piece_percent": 35, "daylight_through_a_10_nm_film_percent": 39, "width_of_hyperbolic_range_eV": 0.0, "absorption_of_a_small_sphere_in_water_um2_per_um3": {"400 to 700 nm": 25, "700 to 1350 nm": 5.0}, "mean_interband_ε2_from_800_to_2500_nm": 31}, "ground_state": {"method": "r²SCAN", "program": "dft", "energy_above_hull_meV_per_atom": 69, "magnetic_order": "ferrimagnetic"}, "notes_on_the_results": {"notes": ["The free electrons' plasma energy is 5.81 eV (6.2 across c and 4.9 along c). The plasmon is given for light polarised across c, where the crystal conducts best. That polarisation's ε₁ first rises through zero at 3.12 eV, but with an ε₂ of 9.3 that is too damped to count as a plasmon. The lowest zero that is sharp, or has little loss, is the plasmon at 12.42 eV.", "For light polarised across c, the ε₂ of the transitions between bands is already over 1 at 0.3 eV, the lowest energy that is looked at, so no onset is given. A clear window, in which it stays under 1 just above the plasmon, is looked for only where the plasmon lies under 5 eV.", "At 633 nm, depending on the polarisation, it reflects 57% across c and 54% along c, a contrast of 3 points.", "The absorption of a small sphere of it in water has no strong, clear peak between 0.5 and 5 eV, but rises to 54 μm² per μm³ by 5 eV. The sphere's plasmon needs ε₁ near −3.5 and a small ε₂.", "From 3.79 eV to 6.84 eV, ε₁ is negative for one polarisation and positive for another, and that is the widest of several such stretches. But to count as hyperbolic it has to be larger in size than ε₂ in both, and no such range is 0.05 eV wide. Within that stretch it comes nearest at 5.84 eV, where ε is −1.4 + 7.7i across c and 1.5 + 8.5i along c.", "The remaining notes are on the crystal's structure and ground state.", "Its opposed Zr moments are equal, as in an antiferromagnet, and it counts as ferrimagnetic only because no symmetry relates their sites. DFT often gives a metal weak moments that the real one lacks, so this one's may not be real."]}, "run_times": {"this_property": ["r²SCAN single point with independent-particle optics (10 atoms, 484 k-points, 242-point k-mesh for the optics, 157 bands, k·p interpolation between the k-points, spin-polarised): 75 s on 16 vCPUs (AMD EPYC)."]}}